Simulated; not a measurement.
{"formula": "InGa2Te4", "space_group": "I-42m", "property": "Bader charges", "method": {"name": "r²SCAN+rVV10, with Bader's analysis of the density", "program": "our DFT code", "known_error": "In our tests on over 100 crystals, our DFT code's and VASP's mean charges of an element differed by 0.01 e in the median, and by about 0.3 e at most, in perchlorates, where our DFT code's match a calculation with all the electrons."}, "notes": ["A Bader charge is not an oxidation state: in a salt it's usually smaller, and in an alloy it also counts how the atoms share the space.", "Our own script averages the atoms' charges, and gives any maximum of the density on a bond between two like atoms of a non-metal or metalloid to those atoms.", "Electrons between the atoms, as in an electride, count as an atom's unless the density has a maximum there.", "The values leave out spin–orbit coupling."], "values": {"mean_charges_e": {"In": 0.79, "Ga": 0.58, "Te": -0.48}, "mean_basin_volumes_Å3": {"In": 24.6, "Ga": 19.9, "Te": 41.2}}, "structure": {"cell": {"a": 6.326, "c": 11.462}, "sites": [["In", "2a", 0, 0, 0], ["Ga", "4d", 0, 0.5, 0.25], ["Te", "8i", 0.2249, 0.2249, 0.3801]], "relaxed_in": "r²SCAN+rVV10", "starting_structure": "a calculated one from the Alexandria database"}, "ground_state": {"method": "r²SCAN+rVV10", "program": "our DFT code", "energy_above_hull_meV_per_atom": 105, "magnetic_order": "none"}, "run_times": {"this_property": ["Our DFT code, r²SCAN+rVV10 single point with Bader charges (7 atoms, 432 k-points): 42 s on 4 vCPUs (Intel Xeon)."]}}